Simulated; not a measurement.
{"formula": "Pd7SnSb2As2", "space_group": "I4/mmm", "property": "orbital make-up of the electronic states", "method": {"name": "r²SCAN, with Löwdin's projections of the states", "program": "our DFT code", "known_error": "In our tests on 61 crystals, our DFT code and VASP agreed within 0.05 eV on a centre and 1 point on a share nine times in ten, but another choice of orbitals often changes a share by 10 to 60% of itself, and typically moves a centre by 0.1 eV, or by 0.3 for an early metal's d and 0.7 for a metal's p."}, "notes": ["Our DFT code projects the states on free atoms' orbitals, made orthogonal by Löwdin's method, and our own script averages over energy, so counts and shares are approximate.", "A shell's centre is the mean energy of the middle 80% of its filled states, over all its element's atoms, and its marks are the means around their 10% and 90% points. Its count includes its share of the bonds, so a formally empty shell has one too.", "Energies are from the Fermi level, and states are counted down to −12 eV, or −17 for Sn 5s, Sn 5p, Sb 5s, Sb 5p, As 4s and As 4p. A shell may have gaps between its marks, so its centre is a mean and needn't be a level. Weight in a distant band can pull a mark far out, and the centre too.", "Densities of states are of both spins, and are converged to about 5%, except beside narrow peaks and in dips. Those at the Fermi level are averaged over about 0.1 eV, so beside a steep edge they take in its tail.", "The rest of the states lies in shells that aren't named, such as most elements' outer s, or in no orbital, as between the atoms. Most metals' empty p shells aren't projected on, so their neighbours' counts and shares take in part of that weight.", "These states are calculated without spin–orbit coupling, which would split Sb 5p and Sn 5p."], "values": {"filled_shells": {"Pd 4d": {"electrons_per_atom": 9.2, "centre_eV": -3.49, "lower_mark_eV": -5.4, "upper_mark_eV": -1.8}, "Sn 5s": {"electrons_per_atom": 1.4, "centre_eV": -7.91, "lower_mark_eV": -9.9, "upper_mark_eV": -1.2}, "Sn 5p": {"electrons_per_atom": 2.5, "centre_eV": -4.42, "lower_mark_eV": -6.3, "upper_mark_eV": -1.1}, "Sb 5s": {"electrons_per_atom": 1.8, "centre_eV": -9.21, "lower_mark_eV": -11.0, "upper_mark_eV": -2.9}, "Sb 5p": {"electrons_per_atom": 3.1, "centre_eV": -3.2, "lower_mark_eV": -5.8, "upper_mark_eV": -0.7}, "As 4s": {"electrons_per_atom": 1.7, "centre_eV": -11.53, "lower_mark_eV": -12.3, "upper_mark_eV": -4.9}, "As 4p": {"electrons_per_atom": 3.4, "centre_eV": -3.75, "lower_mark_eV": -5.9, "upper_mark_eV": -0.9}}, "states_at_the_fermi_level_per_eV_per_atom": 0.3, "mean_states_per_eV_per_atom_in_ranges_from_the_fermi_level": {"−1.5 to 0 eV": 0.45, "−0.3 to 0 eV": 0.28, "0 to 0.3 eV": 0.33, "0 to 1.5 eV": 0.46}, "shares_at_the_fermi_level_percent": {"Pd 4d": 33, "Sb 5p": 26, "As 4p": 21, "Sn 5p": 7, "Sb 5s": 3, "Sn 5s": 1, "As 4s": 1, "the rest": 7}, "states_at_the_fermi_level_per_eV_per_atom_of_its_element": {"Pd 4d": 0.17, "Sn 5s": 0.046, "Sn 5p": 0.24, "Sb 5s": 0.059, "Sb 5p": 0.46, "As 4s": 0.016, "As 4p": 0.38}}, "structure": {"cell": {"a": 3.907, "c": 30.433}, "sites": [["Pd", "2a", 0, 0, 0], ["Pd", "4e", 0, 0, 0.1986], ["Pd", "8g", 0, 0.5, 0.0691], ["Sn", "2b", 0, 0, 0.5], ["Sb", "4e", 0, 0, 0.2863], ["As", "4e", 0, 0, 0.1178]], "relaxed_in": "r²SCAN", "starting_structure": "a calculated one from the Alexandria database"}, "ground_state": {"method": "r²SCAN", "program": "our DFT code", "energy_above_hull_meV_per_atom": 53, "magnetic_order": "none"}, "notes_on_the_results": {"notes": ["Within 1.5 eV of the Fermi level the density of states, per eV and atom and averaged over about 0.1 eV, is highest (0.81) at −1.35 eV. Within 1.5 eV of the Fermi level it is lowest (0.25) at −0.30 eV."]}, "run_times": {"this_property": ["Our DFT code, r²SCAN single point with density of states (12 atoms, 9×9×9 k-mesh, 17×17×17 k-mesh for the density of states): 84 s on 16 vCPUs (Intel Xeon)."]}}